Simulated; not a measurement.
{"material": "monolayer GaS on Ir(100)", "family": "contacts to monolayer semiconductors", "design": {"channel": "GaS", "contact": "Ir", "face": "(100)"}, "system": "monolayer GaS on Ir(100)", "channel": "GaS", "contact": "Ir", "contact_structure": "fcc", "contact_face": "(100)", "method": "One unstrained sheet on a slab of the contact, relaxed in r²SCAN+rVV10 by our DFT code, with 0.1 eV of Gaussian smearing, from a structure that the learned potential PET-MAD had chosen and relaxed. The free sheet's HSE06 band edges, with spin–orbit shifts from r²SCAN in VASP, are placed by the electrostatic potential at the sheet's innermost atoms. The values are the cells' weighted mean.", "check_against_measurements": {"summary": "Against published spectra of 18 monolayers on clean conductors (such as those of Bruix et al.), hole barriers were 0.20 eV off (root mean square, and 0.64 at worst), and the change from one channel to another 0.13 eV off, while three monolayer transistors' electron barriers (Xing et al. and Liu et al.) were 0.16 to 0.63 eV under the calculated ones. The change from one contact to another is much less sure: in those spectra it was 0.23 eV off, no better than predicting no change (0.20), and in devices, mostly of thicker flakes that were calculated as one sheet, it was 0.34 eV off against 0.42, a gain that rests on one laboratory's series, with only 5 of 14 large calculated changes measured at half their size or more. One more measured contact gave no result, as its relaxation didn't settle. A later comparison, with one spectrum each of MoSSe, WSSe, PtTe₂, phosphorene, arsenene and PbI₂ (such as that of Sakano et al.), was worse: their hole barriers were 0.38 eV off (0.73 for phosphorene), and a change of channel 0.41 eV, against 0.73 for predicting none. Beyond those, only the dichalcogenides of Mo and W, PtSe₂, InSe and GaSe were compared. The other properties, the metallic compounds and most of the other contacts weren't.", "properties": {"electron barrier": {"bar": "missed, with an error of 0.23 eV in a change of contact in spectra, against 0.20 for predicting no change, though it met the bar in devices and, over all the spectra, for a change of channel", "least_change_taken_as_resolved": "0.45 eV"}, "hole barrier": {"bar": "missed, with an error of 0.23 eV in a change of contact in spectra, against 0.20 for predicting no change, though it met the bar in devices and, over all the spectra, for a change of channel", "least_change_taken_as_resolved": "0.45 eV"}}, "failed": {"a barrier's change between two contacts, against spectra": "an error in a change of 0.23 eV, against a bar of 0.40 and 0.20 for predicting no change, though it beat that against devices"}}, "limits": "This is an ideal, clean and static contact to an undoped sheet, unlike a metal that is evaporated straight onto one. The free sheet's edges are moved rigidly, which leaves out the contact's screening of the gap and the mixing of their states. Barriers read from transistors can be far lower. Only Fe, Co and Ni have spin, and no charge density wave is looked for. The sheet can shift one thin slab's work function by up to about 0.3 eV.", "notes": ["a spacing that is marked as unreliable counted the atoms within 0.9 Å of the sheet's lowest, and the one beside it is of its whole lowest plane"], "caution": "Some of these results are doubtful; see the notes after them.", "definitions": "The electron barrier is the sheet's conduction edge less the Fermi level, and the hole barrier the Fermi level less its valence edge. The spacing is between the two facing planes of atoms. The work of separation parts the two without letting either relax.", "free_sheet": {"lattice_A": [3.576, 3.576], "ionisation_energy_eV": 6.808, "electron_affinity_eV": 3.534}, "values": {"electron_barrier_eV": 1.171, "hole_barrier_eV": 2.103, "work_function_of_slab_underside_eV": 5.746, "vacuum_level_change_on_adding_sheet_eV": -1.139, "rigid_work_of_separation_J_per_m2": 1.971, "spacing_between_outer_planes_A": 2.172}, "cells": [{"contact_thickness": "5 planes", "contact_strains": [0.0219, -0.0167], "area_A2": 110.74, "weight": 0.5, "values": {"electron_barrier_eV": 1.177, "hole_barrier_eV": 2.097, "work_function_of_slab_underside_eV": 5.763, "vacuum_level_change_on_adding_sheet_eV": -1.15, "rigid_work_of_separation_J_per_m2": 1.929, "spacing_between_outer_planes_A": 2.177}, "largest_force_eV_per_A": 0.014, "structure_from_learned_potential": {"cell_A": [[0.0, 6.194, 0.0], [-17.88, 0.0, 0.0], [0.0, 0.0, 28.68]], "symbols": ["Ga", "Ga", "S", "S", "Ga", "Ga", "S", "S", "Ga", "Ga", "S", "S", "Ga", "Ga", "S", "S", "Ga", "Ga", "S", "S", "Ga", "Ga", "S", "S", "Ga", "Ga", "S", "S", "Ga", "Ga", "S", "S", "Ga", "Ga", "S", "S", "Ga", "Ga", "S", "S", "Ir", "Ir", "Ir", "Ir", "Ir", "Ir", "Ir", "Ir", "Ir", "Ir", "Ir", "Ir", "Ir", "Ir", "Ir", "Ir", "Ir", "Ir", "Ir", "Ir", "Ir", "Ir", "Ir", "Ir", "Ir", "Ir", "Ir", "Ir", "Ir", "Ir", "Ir", "Ir", "Ir", "Ir", "Ir", "Ir", "Ir", "Ir", "Ir", "Ir", "Ir", "Ir", "Ir", "Ir", "Ir", "Ir", "Ir", "Ir", "Ir", "Ir", "Ir", "Ir", "Ir", "Ir", "Ir", "Ir", "Ir", "Ir", "Ir", "Ir", "Ir", "Ir", "Ir", "Ir", "Ir", "Ir", "Ir", "Ir", "Ir", "Ir", "Ir", "Ir", "Ir", "Ir", "Ir"], "positions_A": [[-27.092, 3.098, 20.314], [-26.732, 3.28, 17.969], [-27.306, 5.236, 21.161], [-26.623, 5.277, 16.829], [-28.916, 6.178, 19.619], [-28.738, 6.319, 17.056], [-29.032, 8.169, 20.853], [-28.287, 8.677, 16.516], [-23.58, 3.085, 20.55], [-23.375, 3.194, 18.048], [-23.634, 5.139, 21.657], [-23.417, 5.233, 16.816], [-25.336, 6.228, 20.479], [-25.032, 6.357, 18.057], [-25.423, 8.279, 21.586], [-25.047, 8.37, 16.874], [-20.041, 3.005, 20.591], [-20.115, 2.992, 18.132], [-20.009, 5.081, 21.645], [-20.157, 4.995, 16.938], [-21.818, 6.133, 20.599], [-21.773, 6.16, 18.137], [-21.832, 8.202, 21.68], [-21.754, 8.12, 16.901], [-16.51, 2.987, 20.396], [-16.778, 2.938, 17.981], [-16.41, 5.044, 21.494], [-16.797, 4.871, 16.702], [-18.244, 6.085, 20.484], [-18.385, 6.046, 17.984], [-18.216, 8.14, 21.597], [-18.529, 8.116, 16.861], [-12.877, 2.932, 19.576], [-12.924, 2.768, 17.018], [-12.776, 4.999, 20.721], [-13.27, 5.13, 16.524], [-14.755, 6.026, 20.184], [-15.027, 5.935, 17.811], [-14.539, 8.169, 21.05], [-15.196, 7.961, 16.79], [-2.381, 4.958, 14.636], [-1.158, 2.456, 14.617], [0.0, 0.01, 14.5], [-4.758, 3.719, 14.501], [-3.585, 1.284, 14.628], [-8.341, 4.967, 14.586], [-7.147, 2.462, 14.6], [-5.934, -0.026, 14.583], [-10.733, 3.725, 14.544], [-9.56, 1.232, 14.569], [-14.313, 4.926, 14.505], [-13.097, 2.455, 14.533], [-11.916, -0.054, 14.837], [-16.681, 3.757, 14.562], [-15.497, 1.256, 14.581], [-1.788, 0.619, 12.707], [-0.596, 4.336, 12.707], [-17.284, 1.858, 12.707], [-4.172, 5.574, 12.707], [-2.98, 3.097, 12.707], [-7.748, 0.619, 12.707], [-6.556, 4.336, 12.707], [-5.364, 1.858, 12.707], [-10.132, 5.574, 12.707], [-8.94, 3.097, 12.707], [-13.708, 0.619, 12.707], [-12.516, 4.336, 12.707], [-11.324, 1.858, 12.707], [-16.092, 5.574, 12.707], [-14.9, 3.097, 12.707], [-1.192, 2.478, 10.765], [0.0, 0.0, 10.765], [-16.688, 3.716, 10.765], [-3.576, 1.239, 10.765], [-2.384, 4.955, 10.765], [-7.152, 2.478, 10.765], [-5.96, 0.0, 10.765], [-4.768, 3.716, 10.765], [-9.536, 1.239, 10.765], [-8.344, 4.955, 10.765], [-13.112, 2.478, 10.765], [-11.92, 0.0, 10.765], [-10.728, 3.716, 10.765], [-15.496, 1.239, 10.765], [-14.304, 4.955, 10.765], [-0.596, 4.336, 8.822], [-17.284, 1.858, 8.822], [-16.092, 5.574, 8.822], [-2.98, 3.097, 8.822], [-1.788, 0.619, 8.822], [-6.556, 4.336, 8.822], [-5.364, 1.858, 8.822], [-4.172, 5.574, 8.822], [-8.94, 3.097, 8.822], [-7.748, 0.619, 8.822], [-12.516, 4.336, 8.822], [-11.324, 1.858, 8.822], [-10.132, 5.574, 8.822], [-14.9, 3.097, 8.822], [-13.708, 0.619, 8.822], [0.0, 0.0, 7.0], [-16.688, 3.716, 7.0], [-15.496, 1.239, 7.0], [-2.384, 4.955, 7.0], [-1.192, 2.478, 7.0], [-5.96, 0.0, 7.0], [-4.768, 3.716, 7.0], [-3.576, 1.239, 7.0], [-8.344, 4.955, 7.0], [-7.152, 2.478, 7.0], [-11.92, 0.0, 7.0], [-10.728, 3.716, 7.0], [-9.536, 1.239, 7.0], [-14.304, 4.955, 7.0], [-13.112, 2.478, 7.0]]}, "structure_after_dft": {"cell_A": [[0.0, 6.194, 0.0], [-17.88, 0.0, 0.0], [0.0, 0.0, 28.68]], "symbols": ["Ga", "Ga", "S", "S", "Ga", "Ga", "S", "S", "Ga", "Ga", "S", "S", "Ga", "Ga", "S", "S", "Ga", "Ga", "S", "S", "Ga", "Ga", "S", "S", "Ga", "Ga", "S", "S", "Ga", "Ga", "S", "S", "Ga", "Ga", "S", "S", "Ga", "Ga", "S", "S", "Ir", "Ir", "Ir", "Ir", "Ir", "Ir", "Ir", "Ir", "Ir", "Ir", "Ir", "Ir", "Ir", "Ir", "Ir", "Ir", "Ir", "Ir", "Ir", "Ir", "Ir", "Ir", "Ir", "Ir", "Ir", "Ir", "Ir", "Ir", "Ir", "Ir", "Ir", "Ir", "Ir", "Ir", "Ir", "Ir", "Ir", "Ir", "Ir", "Ir", "Ir", "Ir", "Ir", "Ir", "Ir", "Ir", "Ir", "Ir", "Ir", "Ir", "Ir", "Ir", "Ir", "Ir", "Ir", "Ir", "Ir", "Ir", "Ir", "Ir", "Ir", "Ir", "Ir", "Ir", "Ir", "Ir", "Ir", "Ir", "Ir", "Ir", "Ir", "Ir", "Ir", "Ir", "Ir"], "positions_A": [[-27.143, 3.099, 20.272], [-26.732, 3.269, 17.943], [-27.376, 5.243, 21.093], [-26.659, 5.273, 16.807], [-28.98, 6.192, 19.552], [-28.758, 6.349, 17.014], [-29.088, 8.179, 20.792], [-28.31, 8.677, 16.537], [-23.645, 3.081, 20.521], [-23.418, 3.199, 18.057], [-23.69, 5.142, 21.606], [-23.434, 5.194, 16.743], [-25.394, 6.228, 20.435], [-25.044, 6.329, 18.03], [-25.486, 8.272, 21.547], [-25.058, 8.349, 16.848], [-20.099, 3.015, 20.552], [-20.182, 3.013, 18.114], [-20.08, 5.09, 21.602], [-20.185, 5.035, 16.93], [-21.878, 6.138, 20.547], [-21.844, 6.184, 18.1], [-21.886, 8.202, 21.63], [-21.806, 8.152, 16.845], [-16.573, 3.023, 20.35], [-16.859, 3.045, 17.942], [-16.461, 5.071, 21.458], [-16.88, 4.993, 16.633], [-18.308, 6.105, 20.475], [-18.435, 6.104, 18.01], [-18.268, 8.169, 21.557], [-18.578, 8.154, 16.836], [-12.921, 2.969, 19.505], [-12.96, 2.899, 16.961], [-12.838, 5.029, 20.655], [-13.277, 5.276, 16.557], [-14.828, 6.054, 20.127], [-15.114, 6.036, 17.754], [-14.591, 8.204, 20.964], [-15.248, 8.083, 16.789], [-2.375, 4.967, 14.625], [-1.162, 2.478, 14.6], [0.013, 0.008, 14.531], [-4.761, 3.725, 14.523], [-3.578, 1.265, 14.6], [-8.349, 4.961, 14.584], [-7.144, 2.465, 14.587], [-5.948, -0.01, 14.566], [-10.748, 3.728, 14.558], [-9.539, 1.224, 14.561], [-14.333, 4.908, 14.53], [-13.108, 2.472, 14.512], [-11.899, -0.015, 14.75], [-16.673, 3.73, 14.535], [-15.489, 1.257, 14.575], [-1.788, 0.619, 12.722], [-0.596, 4.336, 12.722], [-17.284, 1.858, 12.722], [-4.172, 5.574, 12.722], [-2.98, 3.097, 12.722], [-7.748, 0.619, 12.722], [-6.556, 4.336, 12.722], [-5.364, 1.858, 12.722], [-10.132, 5.574, 12.722], [-8.94, 3.097, 12.722], [-13.708, 0.619, 12.722], [-12.516, 4.336, 12.722], [-11.324, 1.858, 12.722], [-16.092, 5.574, 12.722], [-14.9, 3.097, 12.722], [-1.192, 2.478, 10.801], [0.0, 0.0, 10.801], [-16.688, 3.716, 10.801], [-3.576, 1.239, 10.801], [-2.384, 4.955, 10.801], [-7.152, 2.478, 10.801], [-5.96, 0.0, 10.801], [-4.768, 3.716, 10.801], [-9.536, 1.239, 10.801], [-8.344, 4.955, 10.801], [-13.112, 2.478, 10.801], [-11.92, 0.0, 10.801], [-10.728, 3.716, 10.801], [-15.496, 1.239, 10.801], [-14.304, 4.955, 10.801], [-0.596, 4.336, 8.855], [-17.284, 1.858, 8.855], [-16.092, 5.574, 8.855], [-2.98, 3.097, 8.855], [-1.788, 0.619, 8.855], [-6.556, 4.336, 8.855], [-5.364, 1.858, 8.855], [-4.172, 5.574, 8.855], [-8.94, 3.097, 8.855], [-7.748, 0.619, 8.855], [-12.516, 4.336, 8.855], [-11.324, 1.858, 8.855], [-10.132, 5.574, 8.855], [-14.9, 3.097, 8.855], [-13.708, 0.619, 8.855], [0.0, 0.0, 7.049], [-16.688, 3.716, 7.049], [-15.496, 1.239, 7.049], [-2.384, 4.955, 7.049], [-1.192, 2.478, 7.049], [-5.96, 0.0, 7.049], [-4.768, 3.716, 7.049], [-3.576, 1.239, 7.049], [-8.344, 4.955, 7.049], [-7.152, 2.478, 7.049], [-11.92, 0.0, 7.049], [-10.728, 3.716, 7.049], [-9.536, 1.239, 7.049], [-14.304, 4.955, 7.049], [-13.112, 2.478, 7.049]]}}, {"contact_thickness": "6 planes", "contact_strains": [0.0219, -0.0167], "area_A2": 110.74, "weight": 0.5, "values": {"electron_barrier_eV": 1.165, "hole_barrier_eV": 2.109, "work_function_of_slab_underside_eV": 5.728, "vacuum_level_change_on_adding_sheet_eV": -1.128, "rigid_work_of_separation_J_per_m2": 2.013, "spacing_between_outer_planes_A": 2.168}, "largest_force_eV_per_A": 0.011, "structure_from_learned_potential": {"cell_A": [[0.0, 6.194, 0.0], [-17.88, 0.0, 0.0], [0.0, 0.0, 30.608]], "symbols": ["Ga", "Ga", "S", "S", "Ga", "Ga", "S", "S", "Ga", "Ga", "S", "S", "Ga", "Ga", "S", "S", "Ga", "Ga", "S", "S", "Ga", "Ga", "S", "S", "Ga", "Ga", "S", "S", "Ga", "Ga", "S", "S", "Ga", "Ga", "S", "S", "Ga", "Ga", "S", "S", "Ir", "Ir", "Ir", "Ir", "Ir", "Ir", "Ir", "Ir", "Ir", "Ir", "Ir", "Ir", "Ir", "Ir", "Ir", "Ir", "Ir", "Ir", "Ir", "Ir", "Ir", "Ir", "Ir", "Ir", "Ir", "Ir", "Ir", "Ir", "Ir", "Ir", "Ir", "Ir", "Ir", "Ir", "Ir", "Ir", "Ir", "Ir", "Ir", "Ir", "Ir", "Ir", "Ir", "Ir", "Ir", "Ir", "Ir", "Ir", "Ir", "Ir", "Ir", "Ir", "Ir", "Ir", "Ir", "Ir", "Ir", "Ir", "Ir", "Ir", "Ir", "Ir", "Ir", "Ir", "Ir", "Ir", "Ir", "Ir", "Ir", "Ir", "Ir", "Ir", "Ir", "Ir", "Ir", "Ir", "Ir", "Ir", "Ir", "Ir", "Ir", "Ir", "Ir", "Ir", "Ir", "Ir", "Ir", "Ir", "Ir", "Ir"], "positions_A": [[-27.097, 3.101, 22.242], [-26.734, 3.283, 19.897], [-27.308, 5.24, 23.09], [-26.626, 5.28, 18.758], [-28.919, 6.184, 21.549], [-28.741, 6.322, 18.985], [-29.035, 8.173, 22.788], [-28.29, 8.68, 18.445], [-23.582, 3.09, 22.476], [-23.377, 3.197, 19.975], [-23.636, 5.142, 23.585], [-23.423, 5.239, 18.749], [-25.338, 6.233, 22.409], [-25.038, 6.363, 19.989], [-25.424, 8.285, 23.513], [-25.05, 8.374, 18.802], [-20.045, 3.008, 22.517], [-20.124, 2.998, 20.06], [-20.012, 5.085, 23.573], [-20.162, 4.999, 18.865], [-21.82, 6.136, 22.526], [-21.776, 6.167, 20.063], [-21.836, 8.205, 23.608], [-21.759, 8.125, 18.825], [-16.509, 2.992, 22.316], [-16.778, 2.944, 19.903], [-16.41, 5.046, 23.421], [-16.803, 4.879, 18.628], [-18.246, 6.085, 22.411], [-18.393, 6.053, 19.911], [-18.216, 8.143, 23.517], [-18.535, 8.124, 18.79], [-12.878, 2.935, 21.506], [-12.923, 2.77, 18.946], [-12.779, 5.003, 22.65], [-13.269, 5.132, 18.453], [-14.757, 6.029, 22.109], [-15.03, 5.937, 19.735], [-14.542, 8.171, 22.976], [-15.196, 7.963, 18.715], [-2.382, 4.957, 16.562], [-1.157, 2.456, 16.544], [0.0, 0.009, 16.43], [-4.759, 3.718, 16.43], [-3.584, 1.282, 16.552], [-8.341, 4.967, 16.514], [-7.148, 2.463, 16.528], [-5.934, -0.028, 16.512], [-10.733, 3.725, 16.472], [-9.56, 1.232, 16.497], [-14.312, 4.926, 16.434], [-13.098, 2.455, 16.461], [-11.917, -0.053, 16.764], [-16.681, 3.757, 16.489], [-15.498, 1.256, 16.507], [-1.788, 0.619, 14.633], [-0.596, 4.336, 14.633], [-17.284, 1.858, 14.633], [-4.172, 5.574, 14.633], [-2.98, 3.097, 14.633], [-7.748, 0.619, 14.633], [-6.556, 4.336, 14.633], [-5.364, 1.858, 14.633], [-10.132, 5.574, 14.633], [-8.94, 3.097, 14.633], [-13.708, 0.619, 14.633], [-12.516, 4.336, 14.633], [-11.324, 1.858, 14.633], [-16.092, 5.574, 14.633], [-14.9, 3.097, 14.633], [-1.192, 2.478, 12.706], [0.0, 0.0, 12.706], [-16.688, 3.716, 12.706], [-3.576, 1.239, 12.706], [-2.384, 4.955, 12.706], [-7.152, 2.478, 12.706], [-5.96, 0.0, 12.706], [-4.768, 3.716, 12.706], [-9.536, 1.239, 12.706], [-8.344, 4.955, 12.706], [-13.112, 2.478, 12.706], [-11.92, 0.0, 12.706], [-10.728, 3.716, 12.706], [-15.496, 1.239, 12.706], [-14.304, 4.955, 12.706], [-0.596, 4.336, 10.757], [-17.284, 1.858, 10.757], [-16.092, 5.574, 10.757], [-2.98, 3.097, 10.757], [-1.788, 0.619, 10.757], [-6.556, 4.336, 10.757], [-5.364, 1.858, 10.757], [-4.172, 5.574, 10.757], [-8.94, 3.097, 10.757], [-7.748, 0.619, 10.757], [-12.516, 4.336, 10.757], [-11.324, 1.858, 10.757], [-10.132, 5.574, 10.757], [-14.9, 3.097, 10.757], [-13.708, 0.619, 10.757], [0.0, 0.0, 8.823], [-16.688, 3.716, 8.823], [-15.496, 1.239, 8.823], [-2.384, 4.955, 8.823], [-1.192, 2.478, 8.823], [-5.96, 0.0, 8.823], [-4.768, 3.716, 8.823], [-3.576, 1.239, 8.823], [-8.344, 4.955, 8.823], [-7.152, 2.478, 8.823], [-11.92, 0.0, 8.823], [-10.728, 3.716, 8.823], [-9.536, 1.239, 8.823], [-14.304, 4.955, 8.823], [-13.112, 2.478, 8.823], [-17.284, 1.858, 7.0], [-16.092, 5.574, 7.0], [-14.9, 3.097, 7.0], [-1.788, 0.619, 7.0], [-0.596, 4.336, 7.0], [-5.364, 1.858, 7.0], [-4.172, 5.574, 7.0], [-2.98, 3.097, 7.0], [-7.748, 0.619, 7.0], [-6.556, 4.336, 7.0], [-11.324, 1.858, 7.0], [-10.132, 5.574, 7.0], [-8.94, 3.097, 7.0], [-13.708, 0.619, 7.0], [-12.516, 4.336, 7.0]]}, "structure_after_dft": {"cell_A": [[0.0, 6.194, 0.0], [-17.88, 0.0, 0.0], [0.0, 0.0, 30.608]], "symbols": ["Ga", "Ga", "S", "S", "Ga", "Ga", "S", "S", "Ga", "Ga", "S", "S", "Ga", "Ga", "S", "S", "Ga", "Ga", "S", "S", "Ga", "Ga", "S", "S", "Ga", "Ga", "S", "S", "Ga", "Ga", "S", "S", "Ga", "Ga", "S", "S", "Ga", "Ga", "S", "S", "Ir", "Ir", "Ir", "Ir", "Ir", "Ir", "Ir", "Ir", "Ir", "Ir", "Ir", "Ir", "Ir", "Ir", "Ir", "Ir", "Ir", "Ir", "Ir", "Ir", "Ir", "Ir", "Ir", "Ir", "Ir", "Ir", "Ir", "Ir", "Ir", "Ir", "Ir", "Ir", "Ir", "Ir", "Ir", "Ir", "Ir", "Ir", "Ir", "Ir", "Ir", "Ir", "Ir", "Ir", "Ir", "Ir", "Ir", "Ir", "Ir", "Ir", "Ir", "Ir", "Ir", "Ir", "Ir", "Ir", "Ir", "Ir", "Ir", "Ir", "Ir", "Ir", "Ir", "Ir", "Ir", "Ir", "Ir", "Ir", "Ir", "Ir", "Ir", "Ir", "Ir", "Ir", "Ir", "Ir", "Ir", "Ir", "Ir", "Ir", "Ir", "Ir", "Ir", "Ir", "Ir", "Ir", "Ir", "Ir", "Ir", "Ir"], "positions_A": [[-27.141, 3.098, 22.185], [-26.727, 3.261, 19.857], [-27.374, 5.243, 23.005], [-26.659, 5.267, 18.723], [-28.98, 6.194, 21.473], [-28.756, 6.347, 18.939], [-29.087, 8.181, 22.71], [-28.289, 8.665, 18.435], [-23.644, 3.082, 22.437], [-23.417, 3.197, 19.97], [-23.689, 5.143, 23.522], [-23.431, 5.186, 18.646], [-25.391, 6.23, 22.348], [-25.04, 6.32, 19.942], [-25.485, 8.273, 23.462], [-25.053, 8.343, 18.763], [-20.099, 3.018, 22.468], [-20.187, 3.018, 20.03], [-20.079, 5.094, 23.516], [-20.185, 5.039, 18.845], [-21.879, 6.139, 22.46], [-21.85, 6.182, 20.011], [-21.885, 8.203, 23.545], [-21.805, 8.15, 18.758], [-16.574, 3.027, 22.264], [-16.862, 3.056, 19.856], [-16.46, 5.074, 23.373], [-16.882, 5.003, 18.54], [-18.307, 6.11, 22.389], [-18.436, 6.11, 19.921], [-18.268, 8.173, 23.474], [-18.581, 8.164, 18.753], [-12.917, 2.967, 21.417], [-12.959, 2.881, 18.873], [-12.839, 5.028, 22.567], [-13.279, 5.267, 18.467], [-14.829, 6.053, 22.038], [-15.115, 6.04, 19.665], [-14.59, 8.204, 22.871], [-15.251, 8.088, 18.708], [-2.375, 4.967, 16.543], [-1.159, 2.473, 16.523], [0.015, 0.006, 16.452], [-4.762, 3.727, 16.449], [-3.578, 1.271, 16.521], [-8.348, 4.964, 16.499], [-7.144, 2.466, 16.505], [-5.947, -0.008, 16.485], [-10.746, 3.726, 16.476], [-9.544, 1.226, 16.487], [-14.328, 4.91, 16.444], [-13.108, 2.47, 16.43], [-11.907, -0.022, 16.685], [-16.671, 3.732, 16.454], [-15.489, 1.264, 16.492], [-1.788, 0.619, 14.635], [-0.596, 4.336, 14.635], [-17.284, 1.858, 14.635], [-4.172, 5.574, 14.635], [-2.98, 3.097, 14.635], [-7.748, 0.619, 14.635], [-6.556, 4.336, 14.635], [-5.364, 1.858, 14.635], [-10.132, 5.574, 14.635], [-8.94, 3.097, 14.635], [-13.708, 0.619, 14.635], [-12.516, 4.336, 14.635], [-11.324, 1.858, 14.635], [-16.092, 5.574, 14.635], [-14.9, 3.097, 14.635], [-1.192, 2.478, 12.722], [0.0, 0.0, 12.722], [-16.688, 3.716, 12.722], [-3.576, 1.239, 12.722], [-2.384, 4.955, 12.722], [-7.152, 2.478, 12.722], [-5.96, 0.0, 12.722], [-4.768, 3.716, 12.722], [-9.536, 1.239, 12.722], [-8.344, 4.955, 12.722], [-13.112, 2.478, 12.722], [-11.92, 0.0, 12.722], [-10.728, 3.716, 12.722], [-15.496, 1.239, 12.722], [-14.304, 4.955, 12.722], [-0.596, 4.336, 10.797], [-17.284, 1.858, 10.797], [-16.092, 5.574, 10.797], [-2.98, 3.097, 10.797], [-1.788, 0.619, 10.797], [-6.556, 4.336, 10.797], [-5.364, 1.858, 10.797], [-4.172, 5.574, 10.797], [-8.94, 3.097, 10.797], [-7.748, 0.619, 10.797], [-12.516, 4.336, 10.797], [-11.324, 1.858, 10.797], [-10.132, 5.574, 10.797], [-14.9, 3.097, 10.797], [-13.708, 0.619, 10.797], [0.0, 0.0, 8.867], [-16.688, 3.716, 8.867], [-15.496, 1.239, 8.867], [-2.384, 4.955, 8.867], [-1.192, 2.478, 8.867], [-5.96, 0.0, 8.867], [-4.768, 3.716, 8.867], [-3.576, 1.239, 8.867], [-8.344, 4.955, 8.867], [-7.152, 2.478, 8.867], [-11.92, 0.0, 8.867], [-10.728, 3.716, 8.867], [-9.536, 1.239, 8.867], [-14.304, 4.955, 8.867], [-13.112, 2.478, 8.867], [-17.284, 1.858, 7.058], [-16.092, 5.574, 7.058], [-14.9, 3.097, 7.058], [-1.788, 0.619, 7.058], [-0.596, 4.336, 7.058], [-5.364, 1.858, 7.058], [-4.172, 5.574, 7.058], [-2.98, 3.097, 7.058], [-7.748, 0.619, 7.058], [-6.556, 4.336, 7.058], [-11.324, 1.858, 7.058], [-10.132, 5.574, 7.058], [-8.94, 3.097, 7.058], [-13.708, 0.619, 7.058], [-12.516, 4.336, 7.058]]}}], "notes_on_the_results": {"notes": ["a bond in the sheet has changed by over 10%, so the barriers only say where the free sheet's edges would lie"]}, "run_times": ["starting structure from the learned potential PET-MAD, 2 runs (115 to 130 atoms): 161 to 175 s each on 16 vCPUs (AMD EPYC).", "r²SCAN+rVV10 relaxation in our DFT code, 2 runs (115 to 130 atoms): 558 to 1,159 s each on 60 vCPUs (AMD EPYC, Intel Xeon).", "r²SCAN+rVV10 single point in our DFT code, 2 runs (115 to 130 atoms): 178 to 224 s each on 60 vCPUs (AMD EPYC).", "r²SCAN+rVV10 single points on the whole and its two parts in our DFT code, 2 runs (115 to 130 atoms): 383 to 388 s each on 60 vCPUs (AMD EPYC)."]}